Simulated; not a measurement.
{"material": "amorphous Sn₆Se₉₄", "nominal_atomic_percent": {"Se": 94.0, "Sn": 6.0}, "how_its_cells_were_made": "A learned potential (a NEP) cooled 6 melts of about 100 atoms (starting temperature 1200 K) at 0.7 K/ps, under 0.3 GPa, and another, PET-MAD, annealed them. VASP, in r²SCAN+rVV10 without spin, then relaxed each glass's atoms and volume at 0 K. The melts were cooled under a load, which was chosen to bring six trial glasses near their measured densities. So fast a quench leaves more disorder than a real glass has, and the composition may really crystallise or unmix.", "cell": "Number 2 of 6. One cell's values scatter about the glass's.", "atoms_in_the_cell": {"Se": 94, "Sn": 6}, "structure": {"method": "A learned potential's quench, last relaxed in r²SCAN+rVV10 by our DFT code.", "cubic_cell_side_angstrom": 14.757, "positions_angstrom": {"Se": [[5.45, 2.52, 13.71], [7.29, 12.91, 12.93], [7.83, 6.88, 4.23], [7.24, 12.91, 6.48], [2.71, 0.01, 5.85], [0.89, 9.07, 11.76], [3.47, 1.49, 2.56], [4.17, 7.46, 11.59], [7.34, 1.16, 8.37], [4.48, 3.18, 10.39], [13.97, 14.61, 10.38], [4.41, 8.07, 4.09], [8.81, 11.76, 14.41], [12.36, 4.52, 13.54], [10.61, 2.14, 10.32], [9.07, 0.97, 11.69], [4.93, 0.5, 12.67], [5.79, 2.19, 6.96], [6.7, 5.04, 5.16], [2.93, 4.44, 13.58], [4.97, 4.01, 8.26], [13.67, 5.54, 7.64], [1.87, 0.16, 3.7], [13.77, 1.67, 11.91], [3.17, 9.34, 8.98], [10.11, 8.32, 8.95], [12.92, 7.23, 11.0], [5.3, 5.12, 1.74], [5.4, 0.27, 2.64], [13.35, 8.79, 7.59], [8.83, 5.89, 0.74], [13.62, 3.89, 9.36], [11.97, 10.06, 0.94], [6.53, 7.6, 8.54], [5.06, 13.21, 1.03], [9.01, 11.92, 7.69], [7.65, 12.02, 10.85], [11.72, 0.82, 2.82], [1.12, 5.58, 12.71], [7.27, 2.15, 0.43], [10.8, 14.65, 6.77], [2.32, 2.23, 10.34], [9.41, 1.39, 2.83], [12.12, 12.23, 12.67], [11.67, 9.8, 3.31], [8.55, 14.0, 2.48], [14.11, 12.74, 4.63], [14.24, 12.79, 11.79], [8.95, 5.09, 12.36], [3.01, 9.27, 12.66], [9.96, 13.52, 0.58], [0.92, 1.45, 13.29], [3.56, 11.4, 5.39], [6.76, 8.96, 6.65], [9.5, 3.12, 5.56], [8.07, 8.51, 10.08], [0.03, 1.35, 0.71], [11.87, 7.9, 5.96], [13.25, 7.01, 4.26], [14.56, 2.06, 6.2], [7.29, 4.68, 10.75], [12.86, 5.84, 0.61], [14.21, 9.35, 0.81], [0.7, 11.07, 14.54], [4.79, 6.02, 13.3], [9.25, 4.83, 7.16], [12.65, 4.69, 4.18], [5.67, 9.6, 0.52], [4.67, 11.11, 9.56], [10.25, 11.54, 3.87], [11.7, 8.51, 12.48], [3.59, 14.12, 14.26], [4.62, 4.94, 3.96], [11.47, 2.1, 6.41], [12.71, 11.07, 7.72], [7.12, 8.59, 13.71], [11.24, 10.55, 11.32], [2.18, 6.24, 8.82], [1.12, 5.37, 6.89], [14.0, 13.95, 1.21], [9.11, 8.16, 0.07], [1.18, 12.59, 1.48], [2.09, 2.18, 6.64], [2.05, 7.67, 0.71], [11.16, 6.33, 9.59], [11.39, 2.62, 14.6], [1.13, 10.22, 9.65], [1.22, 6.28, 2.44], [9.39, 13.19, 9.61], [9.55, 5.91, 2.96], [14.38, 12.5, 6.95], [4.91, 10.4, 3.75], [0.13, 4.67, 1.21], [14.5, 3.26, 4.13]], "Sn": [[11.69, 13.62, 4.55], [4.47, 7.55, 1.56], [9.09, 2.78, 13.51], [8.65, 3.25, 9.09], [5.46, 11.15, 7.12], [1.13, 4.48, 10.39]]}}, "density": {"method": "The volume that VASP's r²SCAN+rVV10 gave after the learned potential's quench.", "known_error": "It was about 4% under the measured density in 32 chalcogenide glasses and films.", "g_per_cm3": 4.2}, "thermal_conductivity": {"method": "Calculated by the harmonic theory of Allen and Feldman, in r²SCAN+rVV10 without spin, by our plane-wave PAW DFT code. That relaxed the cell's atoms again at its volume, to 0.003 eV/Å, and found its force constants by perturbation theory, at 300 eV and Γ. They were interpolated to 4×4×4 wavevectors, with the long-ranged forces of the Born charges. A mode's diffusivity sums its couplings to the others by the heat flux, and we gave that sum's delta function a Gaussian's standard deviation of 0.33 meV, which is four spacings of the lower half of the modes. The modes have Bose–Einstein statistics, and the structure is frozen at every temperature. Anharmonicity, the long free paths of sound waves, any electrons' heat and a film's interfaces are left out.", "known_error": "It usually reads low, and it failed its check on changes. For about 35 chalcogenide glasses and films at room temperature, it gave a median of about 0.75 of the measured value, and 0.6 to 1.15 for eight in ten. Most bulk selenides read about 0.7, as did Ge₂Sb₂Te₅, the best-measured film, while one laboratory's films and two Te-rich glasses mostly read high. It followed the changes among bulk Ge–Ga–Se glasses, but among like tellurides it did worse than assuming none. Other temperatures are unchecked, and many such glasses soften or crystallise below 600 K.", "at_300_k_w_per_m_k": 0.118, "along_x_y_and_z_at_300_k_w_per_m_k": [0.12, 0.107, 0.127], "by_temperature_w_per_m_k": {"100 K": 0.109, "150 K": 0.114, "200 K": 0.116, "250 K": 0.117, "300 K": 0.118, "400 K": 0.118, "500 K": 0.119, "600 K": 0.119}}, "dielectric_response": {"method": "Perturbation theory in r²SCAN+rVV10 by our DFT code, on one shifted k-point, with the ions' part from the harmonic modes at Γ. One soft mode can dominate that part in a cell.", "known_error": "These weren't checked against measurements, and defect levels in a quenched cell's gap can inflate them. In 99 chalcogenide cells the electronic constant was a median 6% above that of a method in VASP, and the static one 9%.", "electronic_dielectric_constant": 7.01, "static_dielectric_constant": 8.3, "mean_born_charges_e": {"Se": -0.18, "Sn": 2.75}}, "run_times": ["r²SCAN+rVV10 relaxation, perturbation theory with a field and Allen–Feldman sums in our DFT code (100 atoms): 1,298 s on 16 vCPUs (AMD EPYC)."]}